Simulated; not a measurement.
{"formula": "Y2IrAgC", "space_group": "P4/mmm", "property": "surface energy and work function", "of": {"face": "(1 0 0)", "terminations": ["YIrC, with YAg at 2.51 Å beneath it as cut", "YAg, with YIrC at 2.51 Å beneath it as cut"]}, "method": {"name": "r²SCAN on a slab", "program": "dft", "known_error": "In our r²SCAN tests, work functions were 0.2 eV too low on average and up to 0.7 (37 faces of 16 crystals), and five elements' mean surface energies within 21% of measurement; compounds' are untested."}, "notes": ["The surface stress is rough: in our test on one face of a metal, it went from 0.8 to 1.9 N/m with the mesh and the thickness.", "The slab's two sides differ, so its energy and stress are their means, and any pair of numbers is in the order of the terminations.", "The slab is bare and stoichiometric. A learned potential (PET-OMat) chose its cut and starting positions, from which r²SCAN relaxed it, with its middle held. A reconstruction may have been missed, and no other thickness was tried.", "The values leave out spin–orbit coupling."], "structure": {"cell": {"a": 5.016, "c": 3.849}, "sites": [["Y", "2e", 0, 0.5, 0.5], ["Ir", "1a", 0, 0, 0], ["Ag", "1c", 0.5, 0.5, 0], ["C", "1b", 0, 0, 0.5]], "relaxed_in": "r²SCAN", "starting_structure": "a calculated one from the Open Quantum Materials Database", "slab": {"atoms": 15, "thickness_A": 15.0, "surface_cell": {"a": 3.85, "b": 5.02, "gamma": 90.0}}}, "values": {"mean_surface_energy_J_per_m2": 1.18, "work_function_eV": [3.34, 3.01], "mean_tensile_surface_stress_averaged_over_directions_N_per_m": 1.9, "outer_atoms_move_out_from_slab_middle_A": [{"Y": 0.15, "Ir": -0.17, "C": -0.01}, {"Y": -0.06, "Ag": -0.18}]}, "ground_state": {"method": "r²SCAN", "program": "dft", "energy_above_hull_meV_per_atom": 0, "magnetic_order": "none"}, "notes_on_the_results": {"notes": ["The cut breaks 10.4 Ir–Ag (3.55 Å), 10.4 Y–Ag (3.16 Å), 10.4 Y–Ir (3.16 Å), 10.4 Y–Y (3.55 Å) and 5.2 Y–C (2.51 Å) bonds per nm², for the two new faces together."]}, "run_times": {"this_property": ["The learned potential PET-OMat, first guess at the structure, which DFT may not use (5 atoms): 10 s on 4 vCPUs (AMD EPYC).", "The learned potential PET-OMat, screening and relaxations of candidate slabs, 3 runs (at most 112 atoms): from 65 s (1 face) to 5.3 min (12 faces) on 16 vCPUs (AMD EPYC), summing to 7.9 min.", "r²SCAN relaxation in a fixed cell, 5 runs (cell with vacuum): from 19 s (20 atoms, 60 k-points, 4 steps) to 2.0 min (40 atoms, 32 k-points, 6 steps) on 16 vCPUs, summing to 4.7 min.", "r²SCAN single point, 6 runs: from 15 s (10 atoms, 1,122 k-points) to 1.9 min (40 atoms, 66 k-points, cell with vacuum) on 16 vCPUs, summing to 4.1 min.", "r²SCAN single point, 3 runs (5 atoms): from 8 s (2,057 k-points) to 36 s (2,280 k-points) on 4 vCPUs, summing to 55 s.", "Together these used 4.5 vCPU-hours.", "These runs were for 5 cuts of its faces together."]}}